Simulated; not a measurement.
{"formula": "CuMg2GaSe4", "space_group": "I-42m", "property": "point defect", "of": {"defect": "Se vacancy"}, "method": {"name": "r²SCAN supercell at one k-point, searched from several starting structures in PBEsol, corrected for its size, and set against HSE06's band edges", "program": "VASP 6.6.1, with our DFT code for the band edges and the permittivity, and pydefect 0.10.1 for the correction", "known_error": "Seven anion vacancies' levels were 0.6 eV from measured ones on average; formation energies were 0.5 eV off for Schottky and Frenkel pairs, nearly all in halides, and a like calculation of neutral oxygen vacancies was 0.8 eV off."}, "notes": ["Charges from +2 to −4 were calculated, in a supercell of 48 atoms whose images lie 10.8 Å apart. There, at one mean-value k-point, away from Γ, VASP relaxed 20 defect structures with PBEsol, and then, with r²SCAN, the best at each charge that the defect held. A relaxation stops, often at its first step in the second functional, once it is predicted to gain under 4 meV more in the first or 8 meV in the second, and that gain is counted. One that runs out of steps may have up to 50 meV left. The size correction (after Kumagai and Oba) uses a static permittivity of 8.4 to 8.6 by axis.", "The remaining notes are on the crystal's structure and ground state.", "r²SCAN puts Cu's and Ag's filled d levels too high, so such a compound's gap is typically 0.6 to 1.1 eV too narrow, and can close."], "caution": "Some of these results are doubtful; see the notes after them.", "structure": {"cell": {"a": 5.779, "c": 11.509}, "sites": [["Cu", "2a", 0, 0, 0], ["Mg", "4d", 0, 0.5, 0.25], ["Ga", "2b", 0, 0, 0.5], ["Se", "8i", 0.2481, 0.2481, 0.3837]], "relaxed_in": "r²SCAN", "starting_structure": "a calculated one, made by putting other elements into a structure from the Materials Project or the Crystallography Open Database and relaxing it with the learned potential PET-OMat"}, "values": {"host_band_gap_eV": 2.21, "stable_charges": [2, 0], "transition_levels": [{"charges": "+2/0", "above_valence_band_eV": 0.79, "below_conduction_band_eV": 1.43}], "formation_energy_with_fermi_level_at_valence_band_top_eV": {"+2": 0.89, "+1": 2.2, "0": 2.46, "-1": 4.84, "-2": 7.21}, "formation_energy_with_fermi_level_in_mid_gap_eV": 2.46, "growth_for_these_energies": {"favours_the_defect": "most", "chemical_potentials_from_elements_at_0_K_eV": {"Se": -0.91}, "in_equilibrium_with": ["the phases into which the crystal would decompose, in its place", "elemental Cu", "solid CuGaSe₂ from the Materials Project", "solid GaSe from the Materials Project"]}, "opposite_growth": {"chemical_potentials_from_elements_at_0_K_eV": {"Se": -0.03}, "in_equilibrium_with": ["the phases into which the crystal would decompose, in its place", "solid MgSe from the Materials Project", "solid MgSe₂ from the Materials Project"], "adds_to_formation_energy_eV": 0.88}}, "ground_state": {"method": "r²SCAN", "program": "our DFT code", "energy_above_hull_meV_per_atom": 30, "magnetic_order": "none"}, "notes_on_the_results": {"notes": ["Aligned by the mean electrostatic potential, HSE06's valence-band top lies 0.66 eV below r²SCAN's, and its conduction-band bottom 0.13 eV above r²SCAN's, whose gap is 1.43 eV with the supercell's settings. Unless it is said below, a deep level stays put while those edges move, so its depth changes by that edge's shift.", "The level (+2/0) takes more than one electron at once (negative U), and there the charge +1 lies 0.53 eV higher. No negative state was found to be stable in the gap (though the crossing (0/−1) lies only 0.18 eV inside the conduction band).", "At a charge of +2, its nearest Ga (at first 2.43 Å away) moves about 0.7 Å outwards, its nearest Cu (at first 2.46 Å away) moves about 0.65 Å outwards, and its 2 nearest Mg (at first 2.56 Å away) move about 0.65 Å outwards. At a charge of 0, its nearest Ga (at first 2.43 Å away) moves about 0.55 Å inwards, its nearest Cu (at first 2.46 Å away) moves about 0.65 Å outwards, and its 2 nearest Mg (at first 2.56 Å away) move about 0.2 Å inwards.", "At a charge of −2 it or the atoms near it can rearrange, but the best such structure that was found misses being stable by 0.33 eV where it comes nearest: its nearest Ga (at first 2.43 Å away) moves about 0.35 Å inwards, its nearest Cu (at first 2.46 Å away) moves about 0.6 Å inwards, and its 2 nearest Mg (at first 2.56 Å away) move by 0.6 to 0.8 Å inwards.", "These energies put the crystal 30 meV per atom above its competing phases of other formulas, so it is taken as level with them, which narrows the chemical potentials' range or fixes them.", "With the Fermi level at the valence-band top, the formation energy is 10.50 eV at a charge of −3 and 13.89 eV at −4. By these runs those charges are never stable, and in a larger cell the defect may not keep them."]}, "run_times": {"this_property": ["Our DFT code, r²SCAN single point (8 atoms, 75 k-points): 12 s on 4 vCPUs (Intel Xeon Platinum 8488C).", "Our DFT code, HSE06 single point with band energies (8 atoms, 75 k-points, bands at 2 k-points): 62 s on 16 vCPUs (AMD EPYC).", "Our DFT code, r²SCAN single point with band energies (8 atoms, 5×5×5 k-mesh, bands at 4 k-points): 7 s on 4 vCPUs (Intel Xeon 6975P-C).", "Our DFT code, r²SCAN DFPT Γ-point phonons, permittivity and Born charges with their ground state (8 atoms, 147 k-points, further k-points of its own for the field's response): 2.2 min on 4 vCPUs (Intel Xeon 6975P-C).", "pydefect, finite-size charge corrections, 24 runs: 2 to 3 s each on 4 vCPUs (AMD EPYC), summing to 49 s.", "Its runs, timed or not, include those on the perfect crystal, and any on an element, but not those behind its hull of competing phases."]}}